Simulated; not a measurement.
{"formula": "RbAg3SeS", "space_group": "C2/m", "property": "electric field gradients and quadrupole couplings", "method": {"name": "r²SCAN", "program": "dft", "known_error": "In our tests on 74 crystals, 83 quadrupole couplings of various elements lay typically 10% from the measured ones, and within 25% four times in five, though small ones can be far off."}, "notes": ["The gradients are for atoms at rest. Vzz is the tensor's principal value of largest size. A coupling is the size of eQVzz/h, for the isotope's tabulated quadrupole moment Q (Stone, IAEA, INDC(NDS)-0833, 2021). A site's number counts its element's sites in the structure's order.", "The remaining notes are on the crystal's structure and ground state.", "r²SCAN puts Cu's and Ag's filled d levels too high, so such a compound's gap is typically 0.6 to 1.1 eV too narrow, and can close."], "caution": "Some of these results are doubtful; see the notes after them.", "structure": {"cell": {"a": 16.489, "b": 4.31, "c": 8.896, "beta": 113.82}, "sites": [["Rb", "4i", 0.128, 0, 0.0443], ["Ag", "4i", 0.0558, 0, 0.4004], ["Ag", "4i", 0.3132, 0, 0.5614], ["Ag", "4i", 0.4102, 0, 0.3493], ["Se", "4i", 0.1998, 0, 0.7014], ["S", "4i", 0.4783, 0, 0.7748]], "relaxed_in": "r²SCAN", "starting_structure": "a calculated one, made by putting other elements into a structure from the Materials Project or the Crystallography Open Database and relaxing it with the learned potential PET-OMat"}, "values": {"sites": {"Rb": {"Vzz_1e21_V_per_m2": -1.9, "asymmetry": 0.53, "Vzz_axis": "at 41° to its shortest bond (to S)", "isotope": "87Rb", "quadrupole_coupling_size_MHz": 6.13, "highest_NQR_line_MHz": 3.2}, "Ag1": {"Vzz_1e21_V_per_m2": 12.3, "asymmetry": 0.39}, "Ag2": {"Vzz_1e21_V_per_m2": -7.81, "asymmetry": 0.77}, "Ag3": {"Vzz_1e21_V_per_m2": 11.2, "asymmetry": 0.56}, "Se": {"Vzz_1e21_V_per_m2": -4.45, "asymmetry": 0.83}, "S": {"Vzz_1e21_V_per_m2": 2.33, "asymmetry": 0.58, "isotope": "33S", "quadrupole_coupling_size_MHz": 3.91, "highest_NQR_line_MHz": 2.06}}}, "ground_state": {"method": "r²SCAN", "program": "dft", "energy_above_hull_meV_per_atom": 0, "magnetic_order": "none"}, "notes_on_the_results": {"notes": ["Where the asymmetry is near 1, Vzz's sign and axis say little."]}, "run_times": {"this_property": ["r²SCAN single point with electric field gradients (12 atoms, 144 k-points): 48 s on 4 vCPUs (Intel Xeon)."]}}